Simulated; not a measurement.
{"formula": "Sr2TiRuO6", "space_group": "P4/mmm", "property": "magnetocrystalline anisotropy and orbital moments", "method": {"name": "r²SCAN with spin–orbit coupling, by second variation with a local stand-in for r²SCAN's exchange–correlation kernel in the spins' response", "program": "dft", "known_error": "On 20 ferromagnetic metals in our tests, given their measured structures and orders, it had the measured easy direction for 15 and the anisotropy constant within a factor of two for 10, but another order can reverse its sign."}, "notes": ["These values belong to the calculated collinear order, which may well not be the real one, and another order would have others.", "The finest k-mesh has 3,456 points, with 76 empty bands and a smearing of 0.1 eV.", "An element's sites are numbered as they come in the structure.", "The remaining notes are on the crystal's structure and ground state.", "Without a U, r²SCAN can turn an insulating oxide or halide with moments into a metal.", "r²SCAN can give a metal moments that are too large, or that the real one lacks, and can choose the wrong order."], "caution": "The crystal's structure or ground state is in some doubt; see the notes after the results.", "structure": {"cell": {"a": 3.915, "c": 7.854}, "sites": [["Sr", "2g", 0, 0, 0.2465], ["Ti", "1c", 0.5, 0.5, 0], ["Ru", "1d", 0.5, 0.5, 0.5], ["O", "2e", 0, 0.5, 0.5], ["O", "2f", 0, 0.5, 0], ["O", "2h", 0.5, 0.5, 0.2465]], "relaxed_in": "r²SCAN", "starting_structure": "a calculated one from the Materials Project"}, "values": {"anisotropy_constant_MJ_per_m3": null}, "ground_state": {"method": "r²SCAN", "program": "dft", "energy_above_hull_meV_per_atom": 15, "magnetic_order": "ferromagnetic", "kind_of_order_is_decided_in_this_method": false}, "notes_on_the_results": {"notes": ["None of the figures below is given as a value, since it is an oxide or a halide that comes out as a metal, which is often false and then spoils the anisotropy.", "Spin–orbit coupling is added to the collinear state by second variation. In r²SCAN the spin moments within atomic spheres are Ru 1.10, O1 0.21, O3 0.04 μB. The net spin moment gives μ₀M = 0.19 T.", "The easy axis comes out as c. Spins at right angles to it, along a, cost 1.11 meV per magnetic atom more, so K = 1.47 MJ/m³, to within about 0.07 from the k-points and their smearing.", "Orbital moments within atomic spheres, in second variation, with the spins along c and then along a, and positive where parallel to the atom's spin: Ru 0.023 and 0.017; O1 0.007 and 0.004; O3 0.003 and 0.003 μB.", "The remaining notes are on the crystal's structure and ground state.", "The crystal lies 15 meV per atom above another structure of this formula, one from OQMD in space group Fm-3m.", "The magnetic order is undecided, since the lowest states are too close to rank with confidence.", "The Ru ions lie on a symmetry axis and, by a rough count from the net moment, may have their d level partly filled, and no run started from a Jahn–Teller distortion that alternates from ion to ion. So r²SCAN could have missed a gap that needs such a distortion, or an order of the orbitals or charges.", "The ground state leaves out spin–orbit coupling, which is strong on Ru, and can change or remove the moments, and with them the order and any gap."]}, "run_times": {"this_property": ["r²SCAN single point with force-theorem magnetic anisotropy, 2 runs (10 atoms, 432 k-points, spin-polarised): 25 s and 54 s (3,456-point k-mesh for the non-self-consistent bands) on 16 vCPUs.", "pymatgen, Ewald sums of magnetic dipoles: 1 s on 4 vCPUs (AMD EPYC).", "Together these used 21 vCPU-minutes."]}}